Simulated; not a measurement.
{"formula": "RbLaF4", "space_group": "Pnma", "property": "band gap under pressure", "method": {"name": "r²SCAN, from cells of slightly less and more volume with the shape and atoms relaxed, at 0 K", "program": "dft", "known_error": "In our tests of r²SCAN on nine mostly stiff crystals without moments, the gap's dE/d ln V was on average 1.0 eV from the measured one and its dE/dP 7 meV per GPa, though a soft crystal's error per GPa can be many times that."}, "notes": ["The remaining notes are on the crystal's structure and ground state.", "The gap of a halide in r²SCAN is typically 25 to 35% too narrow, by our tests."], "structure": {"cell": {"a": 6.466, "b": 3.858, "c": 16.136}, "sites": [["Rb", "4c", 0.2237, 0.25, 0.2009], ["La", "4c", 0.2519, 0.25, 0.9413], ["F", "4c", 0.0957, 0.25, 0.8108], ["F", "4c", 0.1085, 0.25, 0.3692], ["F", "4c", 0.1344, 0.25, 0.5375], ["F", "4c", 0.4997, 0.25, 0.4436]], "relaxed_in": "r²SCAN", "starting_structure": "a measured one from the Crystallography Open Database"}, "values": {"gap_slope_with_pressure_meV_per_GPa": 50.9, "gap_slope_with_log_volume_eV": -2.95, "least_direct_gap_slope_with_log_volume_eV": -3.0, "hydrostatic_bulk_modulus_GPa": 58.0}, "ground_state": {"method": "r²SCAN", "program": "dft", "energy_above_hull_meV_per_atom": 0, "band_gap_eV": 7.12, "magnetic_order": "none"}, "notes_on_the_results": {"notes": ["With 2% less and more volume (steps of 0.02 in ln V), and the shape and atoms relaxed, the pressure changes by +1.22 and −1.10 GPa, which is a bulk modulus of 58.0 GPa. Each 1% of volume changes a by 0.23%, b by 0.24% and c by 0.53%.", "The r²SCAN gap changes by +59 meV when squeezed and by −59 meV when stretched, so dE/d ln V is −2.95 eV and dE/dP is 50.9 meV per GPa.", "The least direct gap changes by +60 meV when squeezed and by −60 meV when stretched, so its dE/d ln V is −3.00 eV and its dE/dP is 51.6 meV per GPa."]}, "run_times": {"this_property": ["r²SCAN relaxation in a fixed cell, 6 runs (24 atoms, 100 k-points): from 14 s (2 steps) to 22 s (5 steps) on 16 vCPUs (AMD EPYC), summing to 1.7 min.", "r²SCAN single point with band energies, 3 runs (24 atoms, 24 k-points, bands at 38 k-points): 8 to 9 s each on 16 vCPUs (AMD EPYC), summing to 26 s.", "Together these used 35 vCPU-minutes."]}}